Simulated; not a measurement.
{"formula": "Ba2EuO3Br", "space_group": "P4/nmm", "property": "refractive index and optical absorption", "method": {"name": "r²SCAN by independent particles, moved to HSE06's gap, without excitons, local fields, phonons or spin–orbit coupling", "program": "dft", "known_error": "We have no test on magnets, and in our tests on 54 other crystals with direct gaps over 1.2 eV, it missed the refractive index measured below the gap by 3% on average."}, "notes": ["Spin–orbit coupling, which is left out, splits a partly filled f shell, and may change the gap and this spectrum markedly.", "The onsets share the error of HSE06's gap. We have no test on trivalent europium, whose empty 4f level may set the gap, and in our tests on three chalcogenides of divalent europium, whose gaps start from 4f levels, HSE06 was 1 to 1.5 eV narrower than the measured gap.", "The remaining notes are on the crystal's structure and ground state.", "r²SCAN puts Eu's filled 4f levels too high, which narrows the gap of a compound of divalent Eu or closes it, and its volume can be 5% too small. It also binds trivalent Eu too weakly, by about 0.6 eV for each Eu atom beyond its usual error, in our test against measurement.", "Beside the open 4f shell of trivalent Ce, Eu or Yb, the gap in r²SCAN usually opens at the 4f levels, and was 4 to 8 times too narrow in our tests on five oxides.", "r²SCAN can choose the wrong magnetic order, or give one to a crystal that really has none."], "caution": "Some of these results are doubtful; see the notes after them.", "values": {"refractive_index_at_long_wavelengths": 1.83, "electronic_permittivity": 3.36, "refractive_index_at_589_nm": 1.86, "refractive_index_at_589_nm_by_polarisation": {"across c": 1.87, "along c": 1.85}, "birefringence_at_long_wavelengths": 0.016, "birefringence_at_589_nm": 0.028, "abbe_number": 37, "onset_of_direct_absorption_at_1_per_μm_eV": 3.74, "onset_above_band_gap_eV": 0.32, "onset_of_direct_absorption_at_10_per_μm_eV": 3.88, "direct_absorption_at_589_nm_per_μm": 0, "efficiency_of_an_ideal_solar_cell_0.5_μm_thick_by_direct_absorption_percent": 0.4}, "structure": {"origin_choice": 2, "cell": {"a": 4.474, "c": 15.335}, "sites": [["Ba", "2c", 0.25, 0.25, 0.0915], ["Ba", "2c", 0.25, 0.25, 0.3431], ["Eu", "2c", 0.25, 0.25, 0.7873], ["O", "2c", 0.25, 0.25, 0.9313], ["O", "4f", 0.75, 0.25, 0.2354], ["Br", "2c", 0.25, 0.25, 0.5751]], "relaxed_in": "r²SCAN", "starting_structure": "a calculated one, made by putting other elements into a structure from the Materials Project or the Crystallography Open Database and relaxing it with the learned potential PET-OMat"}, "ground_state": {"method": "r²SCAN", "program": "dft", "energy_above_hull_meV_per_atom": 15, "magnetic_order": "ferromagnetic", "kind_of_order_is_decided_in_this_method": false}, "notes_on_the_results": {"notes": ["Every transition is moved up by 3.09 eV, which makes the least direct gap 3.74 eV, as in HSE06. The band gap in HSE06 is 3.41 eV, and without phonons nothing is absorbed between the two.", "The transition across r²SCAN's least direct gap, at M, is forbidden or nearly so: its Kane energy 2|p|²/m is under 0.01 eV. No transition at that point up to 3.0 eV higher has a mean Kane energy of 1 eV.", "Some polarisation reaches 1 per μm at 3.74 eV, and at 3.82 eV all of them do, a spread of 0.08 eV. By axis, it is first reached at 3.74 eV across c and 3.82 eV along c.", "Up to 11 eV, the mean ε₂, smoothed by 0.1 eV, has 5 peaks, of which the lowest in energy and the most prominent are 0.70 at 4.1 eV, 0.61 at 4.8 eV, 0.50 at 6.1 eV and 6.4 at 10.2 eV.", "The shift exceeds the gap that it corrects, so the strength of the absorption near the edge is uncertain. Where that absorption is strong, the index is uncertain too, even at long wavelengths. In a magnet one shift for all transitions is crude, and those within an ion's own shell, which colour many such crystals, are missing. Its magnetic order, with its orbitals, has less symmetry than the given structure, and so adds to any difference between polarisations. Domains, or warmth, would average that part out. r²SCAN misplaces the f levels of Eu, so the transitions from or to them are unreliable.", "The order of its spins splits polarisations that the given structure makes alike, so the spread of the onsets is unsure, and the birefringence may owe something to that order.", "The remaining notes are on the crystal's structure and ground state.", "Its Eu has a moment of about 6 μB, which marks it as trivalent, or nearly so. The real trivalent ion has no moment in its ground state, since its orbital moment, which is left out here, cancels its spin. r²SCAN also puts its one empty majority-spin 4f level at or just above the Fermi level, which closes any real gap or makes it far too narrow.", "The magnetic order is undecided, since the lowest states are too close to rank with confidence.", "A distortion to a lower symmetry strains the crystal by up to 0.4%, which is averaged out in the structure that is given."]}, "run_times": {"this_property": ["HSE06 single point with band energies (14 atoms, 36 k-points, bands at 3 k-points, spin-polarised): 30 s on 16 vCPUs (AMD EPYC).", "r²SCAN single point with independent-particle optics (14 atoms, 120 k-points, 60-point k-mesh for the optics, 170 bands, k·p interpolation between the k-points, spin-polarised): 65 s on 16 vCPUs (Intel Xeon).", "r²SCAN single point with independent-particle optics (14 atoms, 120 k-points, 1 k-point for the optics, 65 empty bands, spin-polarised): 69 s on 16 vCPUs (Intel Xeon).", "Together these used 44 vCPU-minutes."]}}